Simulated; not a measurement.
{"formula": "VMoC", "space_group": "P3m1", "property": "surface energy and work function", "of": {"face": "(0 0 0 1)", "terminations": ["Mo, with C at 1.23 Å beneath it as cut", "V, with C at 1.07 Å beneath it as cut"]}, "method": {"name": "r²SCAN on a slab", "program": "dft", "known_error": "In our r²SCAN tests, work functions were 0.2 eV too low on average and up to 0.7 (37 faces of 16 crystals), and five elements' mean surface energies within 21% of measurement; compounds' are untested."}, "notes": ["The surface stress is rough: in our test on one face of a metal, it went from 0.8 to 1.9 N/m with the mesh and the thickness.", "The cut breaks 39.3 V–Mo (2.84 Å) bonds per nm², for the two new faces together.", "The slab's two sides differ, so its energy and stress are their means, and any pair of numbers is in the order of the terminations.", "The slab is bare and stoichiometric. A learned potential (PET-OMat) chose its cut and starting positions, from which r²SCAN relaxed it, with its middle held. A reconstruction may have been missed, and no other thickness was tried."], "structure": {"cell": {"a": 2.97, "c": 4.562}, "sites": [["V", "1a", 0, 0, 0], ["Mo", "1b", "1/3", "2/3", 0.4963], ["C", "1c", "2/3", "1/3", 0.766]], "relaxed_in": "r²SCAN", "starting_structure": "a calculated one from the Alexandria database", "slab": {"atoms": 9, "thickness_A": 13.7, "surface_cell": {"a": 2.97, "b": 2.97, "gamma": 120.0}}}, "values": {"mean_surface_energy_J_per_m2": 2.71, "work_function_eV": [4.65, 4.53], "mean_tensile_surface_stress_averaged_over_directions_N_per_m": 1.0, "outer_atoms_move_out_from_slab_middle_A": [{"Mo": -0.05}, {"V": -0.06}]}, "ground_state": {"method": "r²SCAN", "program": "dft", "energy_above_hull_meV_per_atom": 72, "magnetic_order": "none"}, "run_times": {"this_property": ["The learned potential PET-OMat, first guess at the structure, which DFT may not use (3 atoms): 7 s on 4 vCPUs (Intel Xeon).", "The learned potential PET-OMat, screening and relaxations of candidate slabs, 3 runs (at most 112 atoms): from 27 s (1 face) to 1.8 min (12 faces) on 16 vCPUs (AMD EPYC), summing to 2.8 min.", "r²SCAN relaxation in a fixed cell, 2 runs (cell with vacuum): 27 s (18 atoms, 104 k-points, 5 steps) and 48 s (21 atoms, 91 k-points, 6 steps) on 16 vCPUs (AMD EPYC).", "r²SCAN relaxation in a fixed cell (9 atoms, 169 k-points, cell with vacuum, 4 steps): 25 s on 4 vCPUs (AMD EPYC).", "r²SCAN single point, 2 runs (cell with vacuum): 24 s (18 atoms, 228 k-points) and 40 s (21 atoms, 190 k-points) on 16 vCPUs (AMD EPYC).", "r²SCAN single point, 4 runs: from 15 s (9 atoms, 361 k-points, cell with vacuum) to 75 s (3 atoms, 5,928 k-points) on 4 vCPUs (AMD EPYC), summing to 2.9 min.", "Together these used 96 vCPU-minutes.", "These runs were for 3 cuts of its faces together."]}}